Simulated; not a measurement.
{"formula": "LuAuGe", "space_group": "P6_3mc", "property": "electric field gradients and quadrupole couplings", "method": {"name": "r²SCAN", "program": "dft", "known_error": "These runs use's own PAW data, which differ from the ground state's."}, "notes": ["The gradients are for atoms at rest. Vzz is the tensor's principal value of largest size. A coupling is the size of eQVzz/h, for the isotope's tabulated quadrupole moment Q (Stone, IAEA, INDC(NDS)-0833, 2021).", "Spin–orbit coupling is left out, which can move the gradients at and beside Lu and Au. In our tests it moved some heavy elements' by next to nothing, and Bi's in Bi₂Se₃ by over half."], "caution": "Some of these results are doubtful; see the notes after them.", "structure": {"cell": {"a": 4.394, "c": 7.151}, "sites": [["Lu", "2a", 0, 0, 0], ["Au", "2b", "1/3", "2/3", 0.2015], ["Ge", "2b", "1/3", "2/3", 0.7957]], "relaxed_in": "r²SCAN", "starting_structure": "a measured one from the Crystallography Open Database"}, "values": {"sites": {"Lu": {"Vzz_1e21_V_per_m2": 0.44, "asymmetry": 0.0, "isotope": "175Lu", "quadrupole_coupling_size_MHz": 36.9, "highest_NQR_line_MHz": 7.91}, "Au": {"Vzz_1e21_V_per_m2": 9.86, "asymmetry": 0.0, "Vzz_axis": "along c (towards a neighbouring Ge)", "isotope": "197Au", "quadrupole_coupling_size_MHz": 130, "highest_NQR_line_MHz": 65.2}, "Ge": {"Vzz_1e21_V_per_m2": 5.02, "asymmetry": 0.0, "isotope": "73Ge", "quadrupole_coupling_size_MHz": 23.8, "highest_NQR_line_MHz": 3.97}}}, "ground_state": {"method": "r²SCAN", "program": "dft", "energy_above_hull_meV_per_atom": 0, "magnetic_order": "none"}, "notes_on_the_results": {"notes": ["By Löwdin's projections in the DFT code, Au's d orbitals hold 9.53 electrons, and dxy + dx²−y² − (dxz + dyz)/2 − dz² is −0.07, with z along the axis of Vzz. These counts move charge from anions to cations, so they compare only between sites with like neighbours, and to about 0.03 electron. A positive imbalance makes Vzz more positive, but uneven p orbitals, which aren't counted, often outweigh it.", "The gradient at Au is less sure than the known error says. Those of linear gold(I) were 11 to 38% too small, and those of square-planar gold(III) up to 1.9 mm/s off, most of all where the measured one is near zero.", "At Lu and Ge, a coarser mesh of k-points may change the gradient by up to a quarter, or by 0.04 × 10²¹ V/m² where it is small."]}, "run_times": {"this_property": ["r²SCAN single point with electric field gradients (6 atoms, 4,332 k-points): 1.7 min on 4 vCPUs (Intel Xeon).", "r²SCAN single point with electric field gradients on a coarser k-mesh as a check (6 atoms, 2,025 k-points): 37 s on 4 vCPUs (Intel Xeon).", "r²SCAN single point (6 atoms, 847 k-points): 26 s on 4 vCPUs (AMD EPYC).", "Together these used 11 vCPU-minutes."]}}